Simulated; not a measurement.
{"formula": "TiV2Ni", "space_group": "P4mm", "property": "orbital make-up of the electronic states", "method": {"name": "r²SCAN, with Löwdin's projections of the states", "program": "our DFT code", "known_error": "In our tests on 61 crystals, our DFT code and VASP agreed within 0.05 eV on a centre and 1 point on a share nine times in ten, but another choice of orbitals often changes a share by 10 to 60% of itself, and typically moves a centre by 0.1 eV, or by 0.3 for an early metal's d and 0.7 for a metal's p."}, "notes": ["Our DFT code projects the states on free atoms' orbitals, made orthogonal by Löwdin's method, and our own script averages over energy, so counts and shares are approximate.", "A shell's centre is the mean energy of the middle 80% of its filled states, over all its element's atoms, and its marks are the means around their 10% and 90% points. Its count includes its share of the bonds, so a formally empty shell has one too.", "Energies are from the Fermi level, and states are counted down to −12 eV, or −17 for Ti 3d and V 3d. A shell may have gaps between its marks, so its centre is a mean and needn't be a level. Weight in a distant band can pull a mark far out, and the centre too.", "Densities of states are of both spins, and are converged to about 5%, except beside narrow peaks and in dips. Those at the Fermi level are averaged over about 0.1 eV, so beside a steep edge they take in its tail.", "The rest of the states lies in shells that aren't named, such as most elements' outer s, or in no orbital, as between the atoms. Most metals' empty p shells aren't projected on, so their neighbours' counts and shares take in part of that weight.", "The remaining notes are on the crystal's structure and ground state.", "r²SCAN can give a metal moments that are too large, or that the real one lacks, and can choose the wrong order."], "values": {"filled_shells": {"Ti 3d": {"electrons_per_atom": 3.0, "centre_eV": -1.73, "lower_mark_eV": -3.6, "upper_mark_eV": -0.4}, "V 3d": {"electrons_per_atom": 4.0, "centre_eV": -1.63, "lower_mark_eV": -3.4, "upper_mark_eV": -0.4}, "Ni 3d": {"electrons_per_atom": 8.8, "centre_eV": -2.47, "lower_mark_eV": -3.5, "upper_mark_eV": -1.1}}, "states_at_the_fermi_level_per_eV_per_atom": 1.05, "mean_states_per_eV_per_atom_in_ranges_from_the_fermi_level": {"−1.5 to 0 eV": 1.33, "−0.3 to 0 eV": 0.92, "0 to 0.3 eV": 1.01, "0 to 1.5 eV": 1.01}, "shares_at_the_fermi_level_percent": {"V 3d": 51, "Ti 3d": 20, "Ni 3d": 16, "the rest": 13}, "states_at_the_fermi_level_per_eV_per_atom_of_its_element": {"Ti 3d": 0.82, "V 3d": 1.07, "Ni 3d": 0.69}}, "structure": {"cell": {"a": 3.013, "c": 5.915}, "sites": [["Ti", "1a", 0, 0, 0], ["V", "1a", 0, 0, 0.5016], ["V", "1b", 0.5, 0.5, 0.2691], ["Ni", "1b", 0.5, 0.5, 0.7504]], "relaxed_in": "r²SCAN", "starting_structure": "a calculated one from the Alexandria database"}, "ground_state": {"method": "r²SCAN", "program": "our DFT code", "energy_above_hull_meV_per_atom": 75, "magnetic_order": "antiferromagnetic"}, "notes_on_the_results": {"notes": ["Within 1.5 eV of the Fermi level the density of states, per eV and atom and averaged over about 0.1 eV, is highest (1.86) at −1.30 eV. Within 1.5 eV of the Fermi level it is lowest (0.53) at +0.95 eV."]}, "run_times": {"this_property": ["Our DFT code, r²SCAN single point with density of states (8 atoms, 384 k-points, 2,816-point k-mesh for the density of states, spin-polarised): 28 s on 16 vCPUs (AMD EPYC)."]}}